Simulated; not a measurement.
{"formula": "Mg4W2O9", "space_group": "C2/c", "property": "magnetic ordering temperature, exchange couplings and magnons", "method": {"name": "r²SCAN+U (U = 3 eV on W) fit to collinear orders' energies, with a classical Monte Carlo", "program": "The DFT code and UppASD 6.0.2", "known_error": "On oxides and fluorides with a U it was mostly too low, and came within a quarter of the measured ordering temperature for 7 of 9 in our first test but only 1 of 11 in a second, where it gave 0.1 to 2 times the measured one, and it was far too high for a ferromagnetic iodide."}, "notes": ["These values belong to the calculated collinear order, which may well not be the real one, and another order would have others.", "The couplings are from the energies of collinear orders, with the relaxed crystal held. 17 runs were made, in cells of up to 60 atoms. The k-meshes have 16 to 30 points.", "The Curie–Weiss temperature is much rougher than an ordering temperature, and can have the wrong sign where couplings compete.", "A coupling's neighbours are the number of such pairs that an atom of its first site has, on average.", "With the same couplings, quantum spins S would have mean-field and Curie–Weiss temperatures (S + 1)/S times as large as these classical ones.", "With a U the couplings and magnons may still be too strong. Classical spins order too low, which can hide that in the temperature.", "The values leave out spin–orbit coupling.", "The remaining notes are on the crystal's structure and ground state.", "The gap in r²SCAN+U may be too narrow, but a U on Mo or W can also open a gap in a crystal that is really a metal.", "The magnetic orders were compared without spin–orbit coupling, which is strong on W, and can change which is lowest.", "r²SCAN+U can choose the wrong magnetic order, or give one to a crystal that really has none.", "A U can give moments to a compound with one d electron that really has none, as it does the metal SrVO₃, and VO₂, whose ions really pair."], "caution": "The crystal's structure or ground state is in some doubt; see the notes after the results.", "structure": {"cell": {"a": 8.996, "b": 5.123, "c": 13.932, "beta": 90.87}, "sites": [["Mg", "8f", 0.1694, 0.0043, 0.3109], ["Mg", "8f", 0.1724, 0.0027, 0.5177], ["W", "8f", 0.0031, 0.493, 0.6444], ["O", "4e", 0, 0.2174, 0.25], ["O", "8f", 0.0119, 0.1749, 0.9137], ["O", "8f", 0.1481, 0.3564, 0.751], ["O", "8f", 0.1549, 0.301, 0.4165], ["O", "8f", 0.1741, 0.3466, 0.0857]], "relaxed_in": "r²SCAN+U (U = 3 eV on W)", "starting_structure": "a calculated one from the Alexandria database"}, "values": {"curie_temperature_K": 8.6, "mean_field_temperature_K": 34, "curie_weiss_temperature_K": 34, "model_keeps_the_order": true, "magnon_bandwidth_meV": 34, "spin_wave_stiffness_meV_Å2": 16, "exchange_stiffness_pJ_per_m": 0.08, "mean_spins_with_what_they_induce_μB": {"W": 1.0}, "chief_couplings": [{"pair": "W–W", "distance_Å": 2.94, "neighbours": 1, "J_meV": 7.09}, {"pair": "W–W", "distance_Å": 4.02, "neighbours": 1, "J_meV": 0.79}, {"pair": "W–W", "distance_Å": 5.12, "neighbours": 2, "J_meV": 0.05}, {"pair": "W–W", "distance_Å": 5.18, "neighbours": 4, "J_meV": 0.14}, {"pair": "W–W", "distance_Å": 5.88, "neighbours": 2, "J_meV": 0.08}, {"pair": "W–W", "distance_Å": 5.91, "neighbours": 2, "J_meV": 0.02}, {"pair": "W–W", "distance_Å": 6.46, "neighbours": 1, "J_meV": -0.12}, {"pair": "W–W", "distance_Å": 6.53, "neighbours": 1, "J_meV": 0.21}, {"pair": "W–W", "distance_Å": 6.97, "neighbours": 2, "J_meV": -0.05}]}, "ground_state": {"method": "r²SCAN+U", "program": "dft", "energy_above_hull_meV_per_atom": 64, "magnetic_order": "ferromagnetic", "kind_of_order_is_decided_in_this_method": false}, "notes_on_the_results": {"notes": ["They are fitted to E = −Σ J e·e over pairs of unit vectors, so a positive J favours parallel spins. There are 11 couplings, out to 7.0 Å, which take in those of longer bonds. Of the couplings, 1 is too small to tell from none, and taken as none. The fit has no separate term for 4 bonds within that reach. The fit misses the energies by 0.02 meV per spin, where those energies span 8.4 meV per spin.", "All of one atom's couplings add up to: W +8.73 meV.", "In the model this order is stable against every small turn, so no spiral, canting or other order lies lower.", "The magnons are from linear spin-wave theory without anisotropy. Their stiffness is the geometric mean of three principal values that run from 6.4 to 35 meV Å².", "The remaining notes are on the crystal's structure and ground state.", "The lowest calculated mixture of competing phases rests on the fitted energy of W, with which that metal's compounds are usually off by 0.1 eV for each of its atoms, and seldom by over 0.3. Alloys and other metal-rich compounds of W are left out in r²SCAN+U, and one of them might lower the mixture.", "The magnetic order is undecided, since the lowest states are too close to rank with confidence.", "The gap depends on the order: in r²SCAN+U and on the same k-points, another state, with opposed spins and no net moment, has a gap that is 0.08 eV wider.", "A U works against bonds between atoms of Mo or W, and favours moments in their place: in our tests with r²SCAN, it removed the pairs of MoO₂'s measured structure, and took the real La₂Mo₂O₇ from 9 to 67 meV per atom above the hull. Here such atoms have moments and lie near enough to bond, so those moments, the structure and any gap may be false, and the crystal may seem more stable than it is."]}, "run_times": {"this_property": ["r²SCAN+U single point, 17 runs (spin-polarised): from 9 s (30 atoms, 30 k-points) to 52 s (60 atoms, 16 k-points) on 16 vCPUs (AMD EPYC), summing to 7.2 min.", "UppASD, classical Heisenberg Monte Carlo temperature scan with the model's ground state and spin waves (4 spins and 32 couplings per cell, supercells of some thousands of spins): 21 s on 16 vCPUs (AMD EPYC).", "Together these used 2.0 vCPU-hours."]}}